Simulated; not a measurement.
{"formula": "TlMnGe2Br8", "space_group": "P-1", "property": "refractive index and optical absorption", "method": {"name": "r²SCAN+U+rVV10 by independent particles, moved to HSE06's gap, without excitons, local fields, phonons or spin–orbit coupling", "program": "dft", "known_error": "We have no test on magnets, and in our tests on 54 other crystals with direct gaps over 1.2 eV, it missed the refractive index measured below the gap by 3% on average."}, "notes": ["HSE06 can hold up moments and open a false gap in a compound that is really a metal, as many with one d electron or a mixed valence are.", "The onsets share the error of HSE06's gap. In our tests on 44 magnetic insulators of 3d metals, HSE06 missed the measured gap, mostly an edge of absorption, by 0.7 eV on average, and was usually too wide.", "Coordinates of k are in the reciprocal axes of the conventional cell.", "The remaining notes are on the crystal's structure and ground state.", "In our tests on five chlorides and bromides, the gap in r²SCAN with a U was up to 1.5 eV too narrow.", "r²SCAN+U+rVV10 can choose the wrong magnetic order, or give one to a crystal that really has none."], "caution": "Some of these results are doubtful; see the notes after them.", "structure": {"cell": {"a": 6.256, "b": 7.317, "c": 8.6, "alpha": 93.88, "beta": 93.68, "gamma": 110.6}, "sites": [["Tl", "1a", 0, 0, 0], ["Mn", "1b", 0, 0, 0.5], ["Ge", "2i", 0.3106, 0.657, 0.6743], ["Br", "2i", 0.0604, 0.7561, 0.3164], ["Br", "2i", 0.2629, 0.3091, 0.3275], ["Br", "2i", 0.3243, 0.6842, 0.9573], ["Br", "2i", 0.3472, 0.0368, 0.676]], "relaxed_in": "r²SCAN+U+rVV10 (U = 1.7 eV on Mn)", "starting_structure": "a calculated one from the Alexandria database"}, "values": {"refractive_index_at_long_wavelengths": 2.44, "electronic_permittivity": 5.95, "refractive_index_at_589_nm": 2.2, "refractive_index_at_589_nm_by_polarisation": {"at 42° from a": 1.98, "at 38° from c": 2.22, "at 47° from b": 2.39}, "birefringence_at_long_wavelengths": 0.381, "birefringence_at_589_nm": 0.416, "abbe_number": null, "onset_of_direct_absorption_at_1_per_μm_eV": 0.94, "onset_above_band_gap_eV": 0.13, "onset_of_direct_absorption_at_10_per_μm_eV": 1.21, "direct_absorption_at_589_nm_per_μm": 7.1, "efficiency_of_an_ideal_solar_cell_0.5_μm_thick_by_direct_absorption_percent": 24.5}, "ground_state": {"method": "r²SCAN+U+rVV10", "program": "dft", "energy_above_hull_meV_per_atom": 124, "magnetic_order": "ferromagnetic", "kind_of_order_is_decided_in_this_method": false}, "notes_on_the_results": {"notes": ["Every transition is moved up by 0.60 eV, which makes the least direct gap 0.91 eV, as in HSE06. The band gap in HSE06 is 0.81 eV, and without phonons nothing is absorbed between the two.", "The transition across r²SCAN+U+rVV10's least direct gap, at a point near k = (−0.31, 0.27, 0.3), is weak: its Kane energy 2|p|²/m is 0.02 eV, as a mean over polarisations. No transition at that point up to 3.0 eV higher has a mean Kane energy of 1 eV.", "Some polarisation reaches 1 per μm at 0.91 eV, and at 0.99 eV all of them do, a spread of 0.08 eV. The first polarisation lies at 38° from b and the last at 35° from a, 77° apart.", "Up to 8 eV, the mean ε₂, smoothed by 0.1 eV, has peaks of 3.6 at 1.2 eV, 2.2 at 1.8 eV, 5.0 at 4.9 eV and 6.3 at 6.4 eV.", "Light of 589 nm lies above the direct gap, so the index there is the real part of a complex one, which we haven't tested and which can change fast with the wavelength. The mean index rises by 0.0677 from 656 to 486 nm, for an Abbe number of 17.8, which doesn't count, since the crystal absorbs at or near those wavelengths.", "Sunlight (AM1.5G) offers 53.9 mA/cm² above the band gap of 0.81 eV, of which a film 500 nm thick on a mirror, with no reflection at its front, absorbs 50.7 by direct transitions. With only the radiative loss of a perfect absorber with that gap, a film's efficiency would be 24.5%. That is as uncertain as the absorption near the edge.", "The shift exceeds the gap that it corrects, so the strength of the absorption near the edge is uncertain. Where that absorption is strong, the index is uncertain too, even at long wavelengths. In a magnet one shift for all transitions is crude, and those within an ion's own shell, which colour many such crystals, are missing. Local fields would lower the index and the absorption most for light polarised perpendicular to its layers. In our tests on four layered semiconductors, that index less the one within the layers was 0.2 to 0.6 too high, so a large birefringence may be half the real one, and a small one many times too small or of the wrong sign. If p, d or f levels of Tl form a band edge, spin–orbit coupling mixes them, which can brighten a weak or forbidden transition, though not one that parity forbids, and can shrink the spread between polarisations.", "The remaining notes are on the crystal's structure and ground state.", "The magnetic order is undecided, since the lowest states are too close to rank with confidence."]}, "run_times": {"this_property": ["HSE06 single point with band energies, 3 runs (12 atoms, 24 k-points, spin-polarised): from 77 s (bands at 14 k-points) to 90 s (bands at 8 k-points) on 16 vCPUs (Intel Xeon), summing to 4.2 min.", "PBEsol+U single point, 2 runs (12 atoms, 8 k-points, spin-polarised): 8 to 17 s each on 4 vCPUs (Intel Xeon).", "PBEsol+U search for the lowest filling of the orbitals (12 atoms, 8 k-points, spin-polarised, light settings): 22 s on 4 vCPUs (Intel Xeon).", "r²SCAN+U+rVV10 single point with independent-particle optics (12 atoms, 144 k-points, 36-point k-mesh for the optics, 128 bands, k·p interpolation between the k-points, spin-polarised): 90 s on 16 vCPUs (Intel Xeon).", "r²SCAN+U+rVV10 single point with independent-particle optics (12 atoms, 144 k-points, 1 k-point for the optics, 22 empty bands, spin-polarised): 1.9 min on 16 vCPUs (Intel Xeon).", "Together these used 2.1 vCPU-hours."]}}